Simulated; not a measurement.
{"series": "CH2CH(C)O*, on the clean faces of conductors", "what_changes": "the face", "about": "These values are gathered from the members' own records, and the series may have further members that aren't given here. A pair of members is compared in the methods that have both. The methods disagree on it if two put it in opposite orders, each by more than any stated margin, and it's otherwise too close to tell if one is within that margin. Signs are counted likewise. A percentage is null where the mean size is within the margin. Agreement between methods doesn't show that they're right.", "quantities": [{"quantity": "the energy of 3 CH4(g) + H2O(g) → CH2CH(C)O* + 5.5 H2(g), in eV", "methods_and_checks": ["Plane-wave PAW DFT. rev-vdW-DF2 made the structures and vibrations, from starts that learned potentials proposed, and r²SCAN+rVV10, optB88-vdW and RPBE are single points on those structures. optB88-vdW is close kin to rev-vdW-DF2, so their agreement shows little, and RPBE has no dispersion, so it binds large fragments too weakly. A star marks what is adsorbed. Each fragment is alone in its cell on a clean face, where a film that grows is crowded and rough. Energies are electronic, with no zero-point energy unless they say so. Against 9 binding energies of H, O and small molecules on Ru, Rh and Ir, derived from measurements, the mean absolute error was 0.33 eV (29% of the mean size) in rev-vdW-DF2, 0.49 (43%) in r²SCAN+rVV10, 0.33 (29%) in optB88-vdW and 0.29 (25%) in RPBE. In rev-vdW-DF2, all of them were too strong. RPBE's error is mostly that of NH₃ and two alkanes, which it binds too weakly or not at all. In rev-vdW-DF2, 7 differences between them of over 0.2 eV (0.61 on average) were 25% off, and 100% had the right sign. So rev-vdW-DF2 missed our pass mark (0.2 eV and 25%, with differences under 50% off and 85% right in sign). Trends between faces are barely tested. No measured case had a halogen, a precursor or a large ligand, or was on Mo or a compound."], "members": [{"member": "Mo(111)", "rev-vdW-DF2": 1.73, "r²SCAN+rVV10": 1.9, "optB88-vdW": 1.79, "RPBE": 3.35}, {"member": "Mo(321)", "rev-vdW-DF2": 1.49, "r²SCAN+rVV10": 1.66, "optB88-vdW": 1.53, "RPBE": 2.95}, {"member": "Rh(211)", "rev-vdW-DF2": 3.03, "r²SCAN+rVV10": 3.23, "optB88-vdW": 3.08, "RPBE": 4.57}], "agreement": {"margin": 0.05, "all methods but RPBE": {"on_each_member's_sign": {"agree": 3, "disagree": 0}, "on_each_pair's_order": {"agree": 3, "disagree": 0}}, "all methods": {"on_each_member's_sign": {"agree": 3, "disagree": 0}, "on_each_pair's_order": {"agree": 3, "disagree": 0}}, "r²SCAN+rVV10 against rev-vdW-DF2": {"on_each_member's_sign": {"agree": 3, "disagree": 0}, "on_each_pair's_order": {"agree": 3, "disagree": 0}, "mean_difference": 0.18, "mean_absolute_difference_as_percent_of_the_mean_size": 8.6, "mean_absolute_difference_in_changes_between_members_as_percent_of_their_mean_size": 1.9}, "optB88-vdW against rev-vdW-DF2": {"on_each_member's_sign": {"agree": 3, "disagree": 0}, "on_each_pair's_order": {"agree": 3, "disagree": 0}, "mean_difference": 0.05, "mean_absolute_difference_as_percent_of_the_mean_size": 2.4, "mean_absolute_difference_in_changes_between_members_as_percent_of_their_mean_size": 1.3}, "RPBE against rev-vdW-DF2": {"on_each_member's_sign": {"agree": 3, "disagree": 0}, "on_each_pair's_order": {"agree": 3, "disagree": 0}, "mean_difference": 1.54, "mean_absolute_difference_as_percent_of_the_mean_size": 73.9, "mean_absolute_difference_in_changes_between_members_as_percent_of_their_mean_size": 10.4}}}]}